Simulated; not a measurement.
{"formula": "Ti6InSn", "space_group": "Amm2", "property": "relaxed structure and formation energy", "method": {"name": "r²SCAN", "program": "dft", "known_error": "On alloys and other crystals with few anions or none in our tests, it missed measured formation enthalpies by 0.05 eV per atom and volumes by 1.5% on average. Its competing phases and elements may have used one too. Put on one zero, their energies agreed within 0.13 meV per atom in nine of ten, but about one magnetic run in fifty ended in another state."}, "notes": ["A learned potential took the relaxation's first steps, and DFT finished it. No distortion of lower symmetry was looked for, except any that an order of spins or orbitals brings, so the crystal may be unstable against one.", "The values with spin–orbit coupling rest on a further run, with no atom moved and the spins started along c. All the others leave it out.", "The hull is built from a list of measured and predicted phases of these elements, in the same method. Most of those were relaxed by a learned potential and then loosely by DFT, which in a few left the potential's cell as it was.", "In our tests the cohesive energies of 22 transition metals missed by 0.4 eV per atom on average, and a compound carries its elements' errors in proportion.", "The states at the Fermi level are averaged over about 0.1 eV.", "A label such as Ti1 counts that element's sites, in the structure's order.", "r²SCAN puts grey tin, the reference for Sn, about 0.1 eV per atom too far below white tin, the metal (against the real difference in Mehl et al., arXiv:2010.07168). So a metal's formation energy can be about 0.1 eV too high for each Sn atom, as our fit to measured intermetallics also finds, with a wide scatter. That changes its energy above the hull only where elemental Sn is a competing phase."], "caution": "Some of these results are doubtful; see the notes after them.", "values": {"formation_energy_eV_per_atom": -0.263, "energy_above_hull_meV_per_atom": 7, "cohesive_energy_eV_per_atom": 4.48, "band_gap_eV": 0.0, "states_at_fermi_level_per_eV_per_atom": 0.88, "unenhanced_sommerfeld_coefficient_mJ_per_K2_per_mol_of_atoms": 2.08, "density_g_per_cm3": 5.97, "volume_Å3_per_atom": 18.12, "magnetic_order": "antiferromagnetic", "kind_of_order_is_decided_in_this_method": true, "net_moment_μB_per_formula_unit": 0.0, "formation_energy_with_spin_orbit_eV_per_atom": -0.265, "band_gap_with_spin_orbit_eV": 0.0, "states_at_fermi_level_with_spin_orbit_per_eV_per_atom": 0.88, "dimensions_of_bonding": 3, "is_polar": true, "nearest_neighbours_Å": {"Ti–Ti": 2.79, "Ti–In": 2.89, "Ti–Sn": 2.9}, "neighbours": {"Ti1": "8 Ti (2 at 2.81, 4 at 2.90 and 2 at 3.04 Å), 2 Sn at 3.03 Å and 2 In at 3.07 Å [anticuboctahedron]", "Ti2": "8 Ti (2 at 2.79, 4 at 2.90 and 2 at 3.07 Å), 2 In at 3.04 Å and 2 Sn at 3.07 Å [anticuboctahedron]", "Ti3": "8 Ti at 2.81 to 3.17 Å, 2 In at 2.89 and 2.96 Å and 2 Sn at 2.90 Å [anticuboctahedron]", "Ti4": "8 Ti at 2.79 to 3.16 Å, 2 Sn at 2.90 and 2.95 Å and 2 In at 2.91 Å [anticuboctahedron]", "In": "12 Ti at 2.89 to 3.07 Å [anticuboctahedron]", "Sn": "12 Ti at 2.90 to 3.07 Å [anticuboctahedron]"}, "lowest_mixture_of_other_formulas": [{"formula": "Ti3In", "space_group": "I4/mmm", "share_of_atoms": 0.5, "formation_energy_eV_per_atom": -0.197, "structure_is_from": "the Materials Project"}, {"formula": "Ti3Sn", "space_group": "Pm-3n", "share_of_atoms": 0.5, "formation_energy_eV_per_atom": -0.344, "structure_is_by_analogy": true}], "energy_above_that_mixture_meV_per_atom": 7}, "structure": {"cell": {"a": 4.752, "b": 6.121, "c": 9.967}, "sites": [["Ti", "2a", 0, 0, 0], ["Ti", "2b", 0.5, 0, 0.2843], ["Ti", "4d", 0, 0.2406, 0.7331], ["Ti", "4e", 0.5, 0.2417, 0.5541], ["In", "2a", 0, 0, 0.4751], ["Sn", "2b", 0.5, 0, 0.8107]], "relaxed_in": "r²SCAN", "before_relaxation": {"source": "a calculated one from the Open Quantum Materials Database", "space_group": "P-6m2", "cell": {"a": 5.891, "c": 4.757}, "sites": [["Ti", "3j", 0.5023, 0.4977, 0], ["Ti", "3k", 0.8297, 0.1703, 0.5], ["In", "1a", 0, 0, 0], ["Sn", "1d", "1/3", "2/3", 0.5]]}}, "notes_on_the_results": {"notes": ["The crystal's relaxation began in space group P-6m2 with 8 atoms in the primitive cell, and didn't keep that symmetry.", "The formation energy is relative to ω-Ti (lower in r²SCAN than its usual form), tetragonal In and grey Sn.", "Another structure of this formula, one from OQMD in space group P-6m2, lies 3 meV per atom above the crystal, which counts as a tie, and has nearly the same volume.", "Only some starts reach its moments, and DFT often gives such a metal moments that the real one lacks, so this one's may not be real."]}, "run_times": {"relaxation_and_ground_state": ["The learned potential PET-MAD, first guess at the structure, which DFT may not use (8 atoms): 12 s on 4 vCPUs (AMD EPYC).", "r²SCAN single point, 9 runs (8 atoms, spin-polarised): from 45 s (80 k-points) to 12 min (392 k-points, light settings) on 4 vCPUs (AMD EPYC), summing to 40 min.", "r²SCAN single point, 3 runs (spin-polarised, light settings): from 86 s to 3.0 min (both of those: 8 atoms, 392 k-points) on 16 vCPUs (AMD EPYC), summing to 6.0 min.", "r²SCAN relaxation (8 atoms, 392 k-points, 5 steps): 40 s on 4 vCPUs (AMD EPYC).", "r²SCAN relaxation, 3 runs (spin-polarised): from 21 s (8 atoms, 392 k-points, 5 steps) to 93 s (8 atoms, 392 k-points, 9 steps) on 16 vCPUs (AMD EPYC), summing to 3.1 min.", "r²SCAN single point, 8 runs: from 13 s (8 atoms, 392 k-points, light settings) to 37 s (16 atoms, 192 k-points, light settings) on 4 vCPUs (AMD EPYC), summing to 3.3 min.", "r²SCAN single point, 5 runs (spin-polarised): from 14 s (16 atoms, 196 k-points, light settings) to 65 s (16 atoms, 550 k-points) on 16 vCPUs (AMD EPYC), summing to 2.9 min.", "r²SCAN single point with band energies (16 atoms, 550 k-points, bands at 165 k-points, spin-polarised): 2.0 min on 16 vCPUs (AMD EPYC).", "r²SCAN single point with density of states (16 atoms, 90 k-points, 720-point k-mesh for the density of states, spin-polarised): 71 s on 16 vCPUs (AMD EPYC).", "r²SCAN+SOC single point with density of states (16 atoms, 90 k-points, 720-point k-mesh for the density of states): 12 min on 16 vCPUs (AMD EPYC).", "Together these used 10 vCPU-hours."]}}